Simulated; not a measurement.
{"formula": "MgS", "space_group": "R3m", "property": "elastic stiffness", "method": {"name": "r²SCAN, from the stresses under strains of about 1% with the atoms relaxed, at 0 K", "program": "dft", "known_error": "In our tests of r²SCAN on semiconductors and insulators without moments, the bulk modulus was typically 6% from the measured one (167 crystals), and the shear modulus 4%, mostly too high (57)."}, "notes": ["The constants are the independent ones, in Voigt's notation, with x along a and y in the plane of a and b.", "The first three moduli are a polycrystal's, as Hill's means of Reuss's and Voigt's bounds, and they give the sound speeds and the Debye temperature. The hydrostatic bulk modulus is a single crystal's, in the limit of zero pressure. The minimum conductivity is Cahill's estimate of what vibrations alone would carry in the same solid fully disordered, at high temperature, and isn't the crystal's.", "An elastically stable crystal can still have unstable vibrations.", "The remaining notes are on the crystal's structure and ground state.", "The gap in r²SCAN is typically 20 to 30% too narrow, by our tests."], "values": {"bulk_modulus_GPa": 59.8, "shear_modulus_GPa": 21.1, "young_modulus_GPa": 56.6, "poisson_ratio": 0.34, "elastically_stable": true, "elastic_constants_GPa": {"C11": 90.8, "C12": 49.6, "C13": 41.7, "C33": 91.2, "C44": 19.6, "C14": 2.1}, "density_g_per_cm3": 2.06, "hydrostatic_bulk_modulus_GPa": 59.7, "bulk_modulus_bounds_GPa": [59.7, 59.9], "shear_modulus_bounds_GPa": [20.8, 21.3], "universal_anisotropy_index": 0.11, "bulk_over_shear_modulus": 2.84, "young_moduli_along_x_y_z_GPa": [58.3, 58.3, 66.4], "linear_compressibilities_along_x_y_z_per_TPa": [5.31, 5.31, 6.11], "longitudinal_sound_speed_km_per_s": 6.53, "transverse_sound_speed_km_per_s": 3.2, "mean_sound_speed_km_per_s": 3.59, "debye_temperature_K": 377, "minimum_lattice_thermal_conductivity_W_per_m_K": 0.9}, "measured": ["Measured on MgS (Fm-3m): bulk modulus 78.9 GPa.", "Measured on MgS (Fm-3m): bulk modulus 78.9 GPa (powder, high-pressure equation of state).", "Measured on MgS (Fm-3m): density 2.66 g/cm³ (calculated from X-ray cell).", "Measured on MgS (cubic, Fm-3m): density 2.68 g/cm³ (298 K)."], "structure": {"cell": {"a": 4.022, "c": 48.572}, "sites": [["Mg", "3a", 0, 0, 0], ["Mg", "3a", 0, 0, 0.1332], ["Mg", "3a", 0, 0, 0.2663], ["Mg", "3a", 0, 0, 0.3999], ["Mg", "3a", 0, 0, 0.5331], ["S", "3a", 0, 0, 0.0505], ["S", "3a", 0, 0, 0.1837], ["S", "3a", 0, 0, 0.317], ["S", "3a", 0, 0, 0.4505], ["S", "3a", 0, 0, 0.5836]], "relaxed_in": "r²SCAN", "starting_structure": "a calculated one from the Alexandria database"}, "ground_state": {"method": "r²SCAN", "program": "dft", "energy_above_hull_meV_per_atom": 24, "magnetic_order": "none"}, "notes_on_the_results": {"notes": ["The remaining notes are on the crystal's structure and ground state.", "The crystal lies 24 meV per atom above another structure of this formula, a measured one (COD 9008672) in space group Fm-3m."]}, "run_times": {"this_property": ["r²SCAN relaxation in a fixed cell for the elastic constants, 4 runs (10 atoms, 100 k-points): from 9 s (3 steps) to 12 s (4 steps) on 16 vCPUs (AMD EPYC), summing to 43 s.", "r²SCAN relaxation in a fixed cell for the elastic constants (10 atoms, 100 k-points, 2 steps): 12 s on 4 vCPUs (AMD EPYC).", "Together these used 12 vCPU-minutes."]}}